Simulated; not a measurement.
{"formula": "NH4GaF4", "space_group": "I4/mcm", "property": "effective masses", "method": {"name": "r²SCAN+rVV10 without spin–orbit coupling or phonons, as the bare bands' conductivity masses, averaged over each edge's carriers at 300 K", "program": "The DFT code and BoltzTraP2 26.3.1", "known_error": "We have no test on bands as narrow as its holes', whose masses depend strongly on the functional, and whose real carriers often hop as small polarons, while in our tests the electrons' masses of 12 semiconductors were 8% off HSE06's."}, "notes": ["A carrier's mass is the harmonic mean over directions.", "The distance to the next band is the least at one k-point, among the states within 0.1 eV of the edge.", "The remaining notes are on the crystal's structure and ground state.", "A real form can lie above another if it is made at high pressure or temperature. DFT can also misrank two forms, as r²SCAN puts rutile above anatase, and hcp Co above bcc.", "The gap in r²SCAN+rVV10 is typically 20 to 30% too narrow, by our tests."], "values": {"electron_mass_mₑ": 0.52, "electron_masses_by_direction_mₑ": {"in the ab plane": 0.52, "along c": 0.53}, "electron_density_of_states_mass_mₑ": 0.52, "effective_density_of_conduction_states_at_300_K_per_cm3": 9.3e+18, "conduction_bottom_at": "Γ", "distance_to_the_next_conduction_band_eV": 3.0, "hole_mass_mₑ": 6.5, "hole_masses_by_direction_mₑ": {"in the ab plane": 6.8, "along c": 6.1}, "hole_density_of_states_mass_mₑ": 8.4, "effective_density_of_valence_states_at_300_K_per_cm3": 6.1e+20, "valence_top_at": "Γ", "distance_to_the_next_valence_band_eV": 0.0}, "structure": {"cell": {"a": 5.218, "c": 12.646}, "sites": [["N", "4b", 0, 0.5, 0.25], ["H", "16l", 0.1123, 0.6123, 0.2026], ["Ga", "4c", 0, 0, 0], ["F", "8f", 0, 0, 0.1452], ["F", "8h", 0.1825, 0.6825, 0]], "relaxed_in": "r²SCAN+rVV10", "starting_structure": "a calculated one from the Materials Project"}, "ground_state": {"method": "r²SCAN+rVV10", "program": "dft", "energy_above_hull_meV_per_atom": 26, "magnetic_order": "none"}, "notes_on_the_results": {"notes": ["The remaining notes are on the crystal's structure and ground state.", "The crystal lies 26 meV per atom above another structure of this formula, one built by analogy with a form of NH₄AlF₄, in space group P4_2/mbc."]}, "run_times": {"this_property": ["r²SCAN+rVV10 single point with band energies, 5 runs (20 atoms, 75 k-points): from 6 s (bands at 38 k-points) to 11 s (bands at 320 k-points) on 16 vCPUs (AMD EPYC), summing to 44 s.", "BoltzTraP2, band interpolation and Boltzmann transport (20 atoms, 8 bands, 324 irreducible k-points): 6 s on 4 vCPUs (AMD EPYC).", "Together these used 12 vCPU-minutes."]}}